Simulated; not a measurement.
{"formula": "Bi4As2Se3", "space_group": "P-3m1", "property": "core-level shift in X-ray photoemission", "of": {"line": "Bi 4f", "reference": "bismuth, in space group 166"}, "method": {"name": "r²SCAN without spin–orbit coupling, with a core electron taken out of one atom in a supercell of 81 atoms, and the valence electrons relaxed (ΔSCF). Our own script subtracts the reference crystal's result", "program": "VASP 6.6.1, with our DFT code and pydefect 0.10.1 for a charged supercell's images", "known_error": "In our tests on 31 lines of mostly covalent crystals with a gap and no oxygen or halogen, it missed the measured shifts by 0.3 eV on average, usually too high, and by about 0.9 in diamond, AlN and ZnS, while in ionic oxides most shifts were about 1 eV too high."}, "notes": ["The hole leaves the supercell charged. The screening part includes a correction of +0.04 eV for its periodic images, with the electrons' permittivity of 20.9 to 37.7 that our DFT code gives in r²SCAN.", "Counted from the valence band's top, as the known error's measurements of such crystals are too, a shift tells as much of that top as of the atom's charge. Counted from the Fermi level, as most spectra are, the line would lie higher by up to that top's real distance from the conduction band. The top is r²SCAN's, whose error differs between kinds of state, so a small shift between two crystals with unlike tops may be the functional's.", "If the valence band's top is mainly of the p states of Bi, spin–orbit coupling would raise it, and the shift with it, by tenths of an eV.", "The sites of Bi are numbered as the structure lists them, and a value without a site is the mean over its atoms.", "A positive shift is a higher binding energy than the reference's. The initial-state part is from the level's depth in the ground state, and the screening part is positive where the hole is screened less well than in the reference. Satellites, vibrations and surfaces are left out.", "The level's depth is from the crystal's own cell, and the screening part from two runs of the supercell with the same settings, with the hole and without. There the hole's atom is a species of its own, and the others may have softer PAW files.", "The reference was calculated at its measured structure.", "The remaining notes are on the crystal's structure and ground state.", "Without spin–orbit coupling, the gap in r²SCAN+rVV10 of a compound of Pb, Bi or Po can be far wider than the real one, as it is in PbTe and Bi₂Te₃.", "With spin–orbit coupling a gap in r²SCAN+rVV10 is usually too narrow, so it needn't be nearer the real one than the gap without."], "caution": "Some of these results are doubtful; see the notes after them.", "values": {"binding_energy_from_the_valence_band_top_eV": 157.35, "binding_energy_shift_eV": 0.35, "initial_state_part_eV": 0.28, "screening_part_eV": 0.07, "binding_energy_from_the_valence_band_top_by_site_eV": {"Bi1": 157.51, "Bi2": 157.2}, "binding_energy_shift_by_site_eV": {"Bi1": 0.51, "Bi2": 0.2}, "initial_state_part_by_site_eV": {"Bi1": 0.4, "Bi2": 0.16}, "screening_part_by_site_eV": {"Bi1": 0.11, "Bi2": 0.04}, "counted_from": "the valence band's top", "reference_counted_from": "the Fermi level"}, "structure": {"cell": {"a": 4.174, "c": 16.699}, "sites": [["Bi", "2c", 0, 0, 0.3271], ["Bi", "2d", "1/3", "2/3", 0.1155], ["As", "2d", "1/3", "2/3", 0.7899], ["Se", "1a", 0, 0, 0], ["Se", "2d", "1/3", "2/3", 0.4187]], "relaxed_in": "r²SCAN+rVV10", "starting_structure": "a calculated one from the Alexandria database"}, "ground_state": {"method": "r²SCAN+rVV10", "program": "our DFT code", "energy_above_hull_meV_per_atom": 30, "magnetic_order": "none"}, "notes_on_the_results": {"notes": ["In the supercell of the reference, bismuth, the hole raises the Fermi level by 0.3 eV, so these energies may all be too low by up to that much.", "The remaining notes are on the crystal's structure and ground state.", "Spin–orbit coupling takes the ground state's density of states at the Fermi level from 0.00 to 0.03 per eV per atom."]}, "run_times": {"this_property": ["Our DFT code, r²SCAN DFPT permittivity and Born charges with their ground state (9 atoms, 225 k-points, 1,152-point k-mesh for the density and further k-points of its own for the field's response): 70 s on 16 vCPUs (AMD EPYC).", "pydefect, image-charge correction: 2 s on 4 vCPUs (AMD EPYC).", "Its runs, timed or not, include those on its reference."]}}